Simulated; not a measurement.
{"formula": "CoP2", "space_group": "P2_1/c", "property": "Bader charges", "method": {"name": "r²SCAN, with Bader's analysis of the density", "program": "our DFT code", "known_error": "In our tests on over 100 crystals, our DFT code's and VASP's mean charges of an element differed by 0.01 e in the median, and by about 0.3 e at most, in perchlorates, where our DFT code's match a calculation with all the electrons."}, "notes": ["A Bader charge is not an oxidation state: in a salt it's usually smaller, and in an alloy it also counts how the atoms share the space.", "Our own script averages the atoms' charges, and gives any maximum of the density on a bond between two like atoms of a non-metal or metalloid to those atoms."], "caution": "The crystal's structure or ground state is in some doubt; see the notes after the results.", "structure": {"cell": {"a": 5.519, "b": 5.523, "c": 5.586, "beta": 114.34}, "sites": [["Co", "4e", 0.2279, 0.0018, 0.2122], ["P", "4e", 0.1605, 0.128, 0.8186], ["P", "4e", 0.3424, 0.6262, 0.1327]], "relaxed_in": "r²SCAN", "starting_structure": "a measured one from the Crystallography Open Database"}, "values": {"mean_charges_e": {"Co": 0.19, "P": -0.1}, "mean_basin_volumes_Å3": {"Co": 9.8, "P": 14.5}}, "ground_state": {"method": "r²SCAN", "program": "our DFT code", "energy_above_hull_meV_per_atom": 0, "magnetic_order": "none"}, "notes_on_the_results": {"notes": ["The remaining notes are on the crystal's structure and ground state.", "Learned potentials relaxed some other structures of this formula and put them higher, and DFT didn't calculate them, so one may still be lower.", "At its size, the gap in r²SCAN is typically 20 to 40% too narrow, by our tests, and can be under half the real one."]}, "run_times": {"this_property": ["Our DFT code, r²SCAN single point with Bader charges (12 atoms, 252 k-points): 19 s on 4 vCPUs (AMD EPYC)."]}}